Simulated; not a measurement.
{"formula": "AgAu2PS4", "space_group": "I222", "property": "orbital make-up of the electronic states", "method": {"name": "r²SCAN+rVV10, with Löwdin's projections of the states", "program": "our DFT code", "known_error": "In our tests on 61 crystals, our DFT code and VASP agreed within 0.05 eV on a centre and 1 point on a share nine times in ten, but another choice of orbitals often changes a share by 10 to 60% of itself, and typically moves a centre by 0.1 eV, or by 0.3 for an early metal's d and 0.7 for a metal's p."}, "notes": ["Our DFT code projects the states on free atoms' orbitals, made orthogonal by Löwdin's method, and our own script averages over energy, so counts and shares are approximate.", "A shell's centre is the mean energy of the middle 80% of its filled states, over all its element's atoms, and its marks are the means around their 10% and 90% points. Its count includes its share of the bonds, so a formally empty shell has one too.", "Energies are from the valence-band top, and states are counted down to −12 eV, or −17 for P 3p and S 3p. A shell may have gaps between its marks, so its centre is a mean and needn't be a level. Weight in a distant band can pull a mark far out, and the centre too.", "The shares of the highest filled and the lowest empty state are means over any states that are degenerate with them. Those within 0.3 eV can differ, since a flatter band nearby can outweigh that state.", "These states are calculated without spin–orbit coupling, which would split Au 5d.", "The remaining notes are on the crystal's structure and ground state.", "r²SCAN+rVV10 puts Cu's and Ag's filled d levels too high, so such a compound's gap is typically 0.6 to 1.1 eV too narrow, and can close.", "With spin–orbit coupling a gap in r²SCAN+rVV10 is usually too narrow, so it needn't be nearer the real one than the gap without."], "caution": "Some of these results are doubtful; see the notes after them.", "structure": {"cell": {"a": 6.026, "b": 6.352, "c": 8.967}, "sites": [["Ag", "2a", 0, 0, 0], ["Au", "4h", 0.5, 0.2561, 0], ["P", "2d", 0, 0.5, 0], ["S", "8k", 0.1847, 0.3118, 0.8558]], "relaxed_in": "r²SCAN+rVV10", "starting_structure": "a calculated one from the Alexandria database"}, "values": {"filled_shells": {"Ag 4d": {"electrons_per_atom": 9.9, "centre_eV": -3.35, "lower_mark_eV": -4.7, "upper_mark_eV": -1.6}, "Au 5d": {"electrons_per_atom": 9.6, "centre_eV": -3.4, "lower_mark_eV": -5.3, "upper_mark_eV": -1.8}, "P 3p": {"electrons_per_atom": 2.8, "centre_eV": null, "lower_mark_eV": null, "upper_mark_eV": -3.7}, "S 3p": {"electrons_per_atom": 4.5, "centre_eV": -3.86, "lower_mark_eV": -7.2, "upper_mark_eV": -1.0}}, "shares_within_0.3_eV_of_the_valence_band_top_percent": {"Au 5d": 40, "S 3p": 34, "Ag 4d": 2, "P 3p": 1, "the rest": 24}, "shares_within_0.3_eV_of_the_conduction_band_bottom_percent": {"S 3p": 34, "P 3p": 9, "Au 5d": 5, "Ag 4d": 1, "the rest": 51}, "shares_of_the_highest_filled_state_percent": {"Au 5d": 42, "S 3p": 31, "the rest": 26}, "shares_of_the_lowest_empty_state_percent": {"S 3p": 41, "P 3p": 11, "Au 5d": 2, "the rest": 46}}, "ground_state": {"method": "r²SCAN+rVV10", "program": "our DFT code", "energy_above_hull_meV_per_atom": 40, "magnetic_order": "none"}, "notes_on_the_results": {"notes": ["Part of P 3p lies far down, among the s bands, which pull its lower mark down to −14.3 eV, and can pull its centre too, which comes out at −8.52 eV, so neither is given as a value.", "The rest of the states lies in shells that aren't named, such as most elements' outer s, or in no orbital, as between the atoms. At the conduction-band bottom it is so large that the named shells are a poor description. Most metals' empty p shells aren't projected on, so their neighbours' counts and shares take in part of that weight."]}, "run_times": {"this_property": ["Our DFT code, r²SCAN+rVV10 single point with density of states (8 atoms, 5×5×5 k-mesh, 11×11×11 k-mesh for the density of states): 18 s on 16 vCPUs (AMD EPYC)."]}}